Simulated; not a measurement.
{"material": "amorphous SiO₂/largely crystalline HfO₂ with an oxide layer of 75% Te and 25% Dy", "family": "dipole layers between amorphous silica and largely crystalline hafnia", "design": {"dopant": "Te", "codopant": "Dy", "share": 25}, "added_cations_1e14_per_cm2": {"Dy": 1.81, "Te": 5.44}, "method": "Learned potentials made this structure. NEP89 quenched the two films, and PET-MAD relaxed them, and then, with every mass set to 25 u, melted the middle of the stack at 5000 K, held it at 3200 K for 4.5 ps, cooled it to 1400 K in 9 ps and then to 100 K, and relaxed it. r²SCAN in our DFT code at 500 eV (PAW, Γ point, dipole correction) then relaxed it for up to 12 steps, towards 0.12 eV/Å. Atoms tagged 0 stayed where the potentials put them, and those tagged 2 moved as one body. The undoped stacks' and crystalline oxides' values were calculated beforehand in our DFT code, with the same PAW files. A threshold shift is the vacuum step of a blank, which is the same stack with a layer of HfO₂, less this stack's. The learned potential is poor for open 4f shells, so it melted Y in place of Dy, and only the DFT relaxation tells the two apart. There Dy is trivalent, with its 4f electrons held in the core, so their levels are left out of the gap.", "check_against_measurements": "This method missed its check: for six elements, differences between mean shifts were 0.32 V off, where 0.25 was allowed and predicting no change gives 0.44. That supports a large change's direction, and not its size. The other quantities are unchecked. Measured with Dy alone, in other stacks: about −0.25 V from a 1 nm cap, of which an unknown share reached the interface (Van Elshocht et al., Journal of Vacuum Science and Technology B 27, 209, 2009). No measured shift was compared for Te.", "limits": "There is no silicon channel, gate metal or fixed charge, and the layer was put at the interface by hand. The potentials have no explicit long-range electrostatics. PET-MAD's energies favour large dipoles more than r²SCAN's do, so it probably exaggerates differences between layers. The slab's free faces can set its gap. The melt's height is fixed by an assumed volume for each oxide, which the added thickness mostly repeats.", "note": "This is one small glass. Its step scatters from glass to glass by 0.6 to 1.2 V, depending on the layer, so only the mean of many is a prediction. A state's shares are as our DFT code divides it among the atoms, and another division would give other shares.", "caution": "Some of these results are doubtful; see the notes after them.", "zero_of_the_shifts": "The blank only adds HfO₂ to HfO₂, which should shift nothing, yet its vacuum step lies 0.26 ± 0.05 V from that of the stack with no layer, for an unknown cause. So the zero of these shifts is unsure by about that much, and those from the blank were mostly more negative than the measured ones.", "threshold_shift_of_all_cells_V": {"mean": -0.775, "standard_error": 0.076, "cells": 127, "mean_from_the_stack_with_no_layer": -0.503}, "r2SCAN": {"vacuum_step_hafnia_less_silica_eV": -0.75, "slab_gap_eV": 3.274, "highest_filled_state_shares": {"O": 0.72, "Si": 0.0, "Hf": 0.04, "Te": 0.23, "Dy": 0.0}, "lowest_empty_state_shares": {"O": 0.4, "Si": 0.0, "Hf": 0.43, "Te": 0.16, "Dy": 0.0}, "threshold_shift_V": -0.843, "largest_force_left_eV_per_angstrom": 1.042, "dopants": {"Dy": {"effective_coordination_number": 6.37, "oxygen_bond_angstrom": 2.324, "share_of_its_oxygens_on_Si": 0.21, "share_of_its_oxygens_on_Hf": 0.71}, "Te": {"effective_coordination_number": 3.6, "oxygen_bond_angstrom": 1.956, "share_of_its_oxygens_on_Si": 0.32, "share_of_its_oxygens_on_Hf": 0.55}}, "Si_O_Si_bridges": 43, "oxygens_on_one_Si": 10, "O_O_bonds": 0}, "structure_from_the_learned_potentials": {"cell_angstrom": [10.5, 10.5, 30.0], "elements": "O O O Si O O Si O O Si Si Si O O Si Si O Si O Si O Si Si Si O O Si O Si O O O Si Si O O Si O O Si O O Si O O O O O O O O O O Si O Si Si O O Si O O O O O O O O Si O O O O O O O Hf Hf Hf Hf Hf Hf O Hf O Hf O O O O Hf O Hf O O O Hf O O Hf O O O O O O Hf Hf O O O O Hf Hf O O O O O O O O O O Hf O O O O O Hf Hf Hf Hf O Hf O Hf O O O O O Hf Te O O Te O Te O Dy Te Dy O O O O Te Te O O O O O O O", "tags": "10010000100000111011110111110010001010000100001011110011000110000111010121122221211111121222112222112211111121212121211121222121221122221212122111111111111111111111111", "positions_angstrom": [[2.053, 9.61, 13.047], [1.394, 6.51, 7.548], [8.62, 4.161, 5.29], [0.066, 7.275, 11.349], [8.257, 10.079, 8.83], [5.277, 7.773, 5.762], [3.845, 8.242, 6.33], [9.301, 0.424, 6.729], [4.399, 6.618, 12.487], [4.896, 7.31, 9.041], [1.675, 0.043, 8.916], [8.517, 4.153, 8.418], [9.757, 8.275, 7.462], [2.667, 0.768, 7.879], [7.578, 0.723, 9.846], [6.819, 2.468, 13.855], [5.815, 2.208, 12.578], [6.628, 7.547, 6.616], [4.613, 5.936, 9.861], [1.134, 10.076, 11.824], [4.295, 2.193, 10.244], [6.297, 8.741, 11.059], [4.367, 3.67, 6.333], [5.092, 7.606, 13.56], [8.723, 1.228, 10.862], [9.186, 6.443, 11.766], [7.882, 6.159, 10.848], [6.704, 3.994, 14.379], [2.022, 5.938, 6.165], [6.277, 7.185, 8.183], [4.959, 8.438, 10.201], [3.202, 4.806, 6.199], [3.911, 0.792, 6.868], [8.727, 9.536, 7.38], [6.596, 5.5, 11.618], [3.847, 7.892, 7.934], [2.51, 9.092, 14.508], [3.892, 2.138, 5.91], [4.679, 3.568, 7.922], [0.535, 7.675, 8.268], [0.061, 2.708, 6.459], [4.58, 5.407, 17.946], [7.195, 4.681, 5.961], [7.486, 8.92, 6.548], [1.434, 8.998, 8.512], [0.747, 5.16, 5.448], [6.631, 10.284, 10.802], [3.81, 9.864, 6.088], [0.161, 7.061, 9.729], [6.689, 2.052, 9.419], [6.102, 8.536, 12.663], [3.189, 1.988, 12.721], [7.202, 4.192, 7.499], [10.064, 4.243, 6.11], [7.417, 7.687, 10.498], [4.961, 5.564, 11.42], [5.148, 2.332, 8.851], [7.341, 6.294, 5.9], [0.371, 0.977, 8.715], [4.419, 2.596, 11.833], [1.999, 0.004, 10.516], [2.702, 7.331, 5.576], [9.688, 4.899, 7.561], [8.979, 2.593, 8.535], [5.714, 4.137, 5.483], [10.495, 8.942, 11.492], [4.274, 4.193, 11.815], [8.265, 5.05, 9.732], [9.943, 1.676, 7.583], [7.529, 5.767, 16.428], [5.21, 1.019, 7.864], [3.937, 8.396, 14.303], [10.022, 0.837, 24.71], [5.681, 7.274, 19.379], [4.632, 10.162, 19.325], [1.273, 3.231, 22.694], [3.025, 4.648, 23.175], [1.273, 1.985, 24.281], [8.278, 7.23, 24.285], [8.282, 5.712, 20.448], [6.525, 4.649, 23.174], [8.283, 9.378, 20.288], [2.382, 1.214, 20.071], [8.546, 2.293, 19.206], [2.801, 10.361, 15.468], [9.363, 4.639, 16.997], [3.508, 8.198, 17.429], [8.284, 8.479, 22.702], [10.423, 2.552, 19.918], [1.274, 5.758, 22.894], [10.025, 9.894, 23.188], [1.276, 8.48, 22.701], [1.722, 2.927, 20.558], [1.853, 5.692, 18.827], [10.028, 8.526, 24.664], [3.024, 8.528, 24.658], [8.274, 1.983, 24.28], [3.022, 3.28, 24.65], [1.505, 9.624, 18.041], [4.595, 5.333, 19.915], [10.023, 3.279, 24.655], [4.773, 0.51, 22.891], [9.309, 7.552, 14.564], [8.526, 4.471, 18.932], [6.424, 5.077, 20.942], [1.475, 4.133, 13.588], [4.737, 8.596, 20.557], [1.496, 6.385, 20.73], [4.776, 5.762, 22.886], [8.384, 2.424, 17.239], [6.522, 3.279, 24.645], [0.884, 7.891, 19.624], [3.022, 9.896, 23.184], [7.01, 0.692, 16.796], [3.029, 6.085, 24.703], [10.058, 10.009, 20.974], [8.276, 0.506, 22.895], [5.642, 1.675, 17.854], [6.898, 2.189, 20.29], [3.481, 6.935, 20.656], [3.024, 0.84, 24.706], [5.462, 9.69, 16.74], [1.272, 0.508, 22.896], [4.771, 3.236, 22.691], [6.524, 9.897, 23.183], [3.994, 3.281, 19.692], [6.526, 6.086, 24.702], [6.494, 9.642, 21.09], [8.28, 3.23, 22.693], [8.276, 5.759, 22.891], [1.498, 7.397, 17.615], [5.117, 1.653, 19.702], [4.772, 1.986, 24.275], [4.777, 7.232, 24.281], [10.025, 6.084, 24.707], [10.026, 4.646, 23.179], [10.18, 5.299, 21.072], [1.276, 7.231, 24.286], [6.559, 1.394, 15.02], [6.527, 8.528, 24.655], [7.813, 9.305, 16.301], [4.775, 8.484, 22.699], [6.522, 0.839, 24.704], [1.368, 9.924, 20.006], [9.601, 8.968, 15.788], [0.674, 3.74, 16.97], [3.135, 3.114, 15.555], [8.899, 0.457, 12.674], [2.927, 9.458, 21.12], [3.654, 10.164, 17.287], [9.753, 10.442, 14.61], [0.74, 6.076, 14.378], [1.962, 2.469, 14.162], [5.596, 7.206, 17.131], [10.298, 6.428, 17.091], [2.694, 4.676, 21.106], [5.842, 6.859, 14.793], [8.448, 7.518, 19.758], [2.563, 4.224, 17.174], [7.683, 5.707, 14.519], [1.488, 8.081, 15.278], [0.253, 0.872, 12.352], [9.394, 4.748, 14.951], [1.148, 6.766, 12.379], [8.38, 2.175, 13.34], [2.323, 5.835, 16.211], [8.198, 0.221, 18.809]]}, "structure_after_r2SCAN": {"cell_angstrom": [10.5, 10.5, 30.0], "elements": "O O O Si O O Si O O Si Si Si O O Si Si O Si O Si O Si Si Si O O Si O Si O O O Si Si O O Si O O Si O O Si O O O O O O O O O O Si O Si Si O O Si O O O O O O O O Si O O O O O O O Hf Hf Hf Hf Hf Hf O Hf O Hf O O O O Hf O Hf O O O Hf O O Hf O O O O O O Hf Hf O O O O Hf Hf O O O O O O O O O O Hf O O O O O Hf Hf Hf Hf O Hf O Hf O O O O O Hf Te O O Te O Te O Dy Te Dy O O O O Te Te O O O O O O O", "tags": "10010000100000111011110111110010001010000100001011110011000110000111010121122221211111121222112222112211111121212121211121222121221122221212122111111111111111111111111", "positions_angstrom": [[2.187, 9.616, 12.936], [1.394, 6.51, 7.548], [8.62, 4.161, 5.29], [0.091, 7.305, 11.319], [8.257, 10.079, 8.83], [5.277, 7.773, 5.762], [3.845, 8.242, 6.33], [9.301, 0.424, 6.729], [4.382, 6.682, 12.433], [4.896, 7.31, 9.041], [1.675, 0.043, 8.916], [8.517, 4.153, 8.418], [9.757, 8.275, 7.462], [2.667, 0.768, 7.879], [7.603, 0.746, 9.829], [6.95, 2.576, 13.703], [5.993, 2.33, 12.393], [6.628, 7.547, 6.616], [4.567, 5.948, 9.833], [1.154, 10.087, 11.828], [4.304, 2.199, 10.233], [6.387, 8.761, 10.991], [4.367, 3.67, 6.333], [5.207, 7.615, 13.472], [8.798, 1.202, 10.833], [9.213, 6.476, 11.725], [7.918, 6.214, 10.792], [6.867, 4.087, 14.238], [2.022, 5.938, 6.165], [6.277, 7.185, 8.183], [5.025, 8.457, 10.173], [3.202, 4.806, 6.199], [3.911, 0.792, 6.868], [8.727, 9.536, 7.38], [6.596, 5.609, 11.539], [3.847, 7.892, 7.934], [2.731, 9.232, 14.4], [3.892, 2.138, 5.91], [4.679, 3.568, 7.922], [0.535, 7.675, 8.268], [0.061, 2.708, 6.459], [4.807, 5.5, 17.604], [7.195, 4.681, 5.961], [7.486, 8.92, 6.548], [1.434, 8.998, 8.512], [0.747, 5.16, 5.448], [6.667, 10.326, 10.799], [3.81, 9.864, 6.088], [0.152, 7.058, 9.706], [6.705, 2.066, 9.403], [6.249, 8.498, 12.578], [3.369, 2.011, 12.799], [7.202, 4.192, 7.499], [10.064, 4.243, 6.11], [7.52, 7.749, 10.384], [4.959, 5.61, 11.39], [5.148, 2.332, 8.851], [7.341, 6.294, 5.9], [0.371, 0.977, 8.715], [4.499, 2.633, 11.81], [1.974, 0.066, 10.511], [2.702, 7.331, 5.576], [9.688, 4.899, 7.561], [8.979, 2.593, 8.535], [5.714, 4.137, 5.483], [10.508, 8.974, 11.459], [4.319, 4.224, 11.78], [8.281, 5.052, 9.723], [9.943, 1.676, 7.583], [7.85, 5.793, 16.207], [5.21, 1.019, 7.864], [4.165, 8.553, 14.213], [10.568, 0.79, 24.309], [6.185, 7.206, 19.056], [5.17, 10.152, 18.908], [1.818, 3.183, 22.293], [3.571, 4.6, 22.774], [1.818, 1.938, 23.881], [8.824, 7.182, 23.884], [8.848, 5.64, 20.104], [7.07, 4.601, 22.774], [8.802, 9.332, 19.85], [3.096, 1.295, 19.868], [9.108, 2.198, 18.757], [3.036, 10.549, 15.28], [9.744, 4.645, 16.646], [3.911, 8.358, 17.195], [8.83, 8.432, 22.301], [11.053, 2.309, 19.448], [1.82, 5.711, 22.494], [10.571, 9.846, 22.787], [1.822, 8.432, 22.301], [2.259, 2.95, 20.158], [2.18, 5.819, 18.465], [10.574, 8.479, 24.263], [3.57, 8.481, 24.257], [8.82, 1.935, 23.879], [3.568, 3.233, 24.249], [1.984, 9.853, 17.78], [5.141, 5.348, 19.6], [10.569, 3.231, 24.254], [5.319, 0.462, 22.49], [9.529, 7.652, 14.396], [9.118, 4.389, 18.611], [6.982, 5.035, 20.585], [1.822, 4.287, 13.417], [5.24, 8.601, 20.166], [2.01, 6.465, 20.392], [5.321, 5.715, 22.486], [8.876, 2.444, 16.828], [7.067, 3.232, 24.245], [1.431, 8.038, 19.338], [3.568, 9.849, 22.783], [7.484, 0.578, 16.372], [3.574, 6.038, 24.302], [10.524, 9.996, 20.63], [8.822, 0.459, 22.495], [6.31, 1.635, 17.584], [7.544, 2.067, 19.956], [3.982, 6.947, 20.309], [3.569, 0.792, 24.305], [5.762, 9.797, 16.266], [1.817, 0.46, 22.496], [5.317, 3.188, 22.29], [7.069, 9.85, 22.782], [4.737, 3.345, 19.329], [7.071, 6.038, 24.301], [7.028, 9.606, 20.678], [8.825, 3.183, 22.293], [8.822, 5.712, 22.49], [1.9, 7.581, 17.302], [5.716, 1.65, 19.402], [5.318, 1.938, 23.875], [5.323, 7.185, 23.88], [10.57, 6.036, 24.306], [10.571, 4.598, 22.778], [10.753, 5.219, 20.694], [1.821, 7.183, 23.885], [6.672, 1.444, 14.783], [7.072, 8.48, 24.254], [7.888, 8.726, 16.552], [5.321, 8.437, 22.298], [7.067, 0.792, 24.303], [1.856, 10.086, 19.718], [9.637, 8.803, 15.866], [1.131, 3.953, 16.403], [3.653, 3.411, 15.311], [8.891, 0.539, 12.65], [3.458, 9.479, 20.73], [4.065, 10.321, 17.022], [9.122, 10.438, 15.018], [1.032, 6.141, 14.316], [2.223, 2.71, 14.233], [6.083, 7.446, 16.837], [10.668, 6.505, 16.738], [3.236, 4.695, 20.672], [5.97, 6.802, 14.637], [9.022, 7.44, 19.44], [3.066, 4.465, 16.987], [7.904, 5.74, 14.311], [1.732, 8.238, 15.2], [0.268, 0.802, 12.536], [9.647, 4.808, 14.623], [1.229, 6.832, 12.289], [8.531, 2.297, 13.215], [2.777, 6.033, 15.971], [8.822, 0.146, 18.337]]}, "notes_on_the_results": {"known_limit": "Where our DFT code holds a lanthanide's 4f shell in the core, it uses pslibrary's PAW files with an added f projector. That projector was set by agreement with VASP, so a repeat in VASP isn't wholly independent. "}, "run_times": ["melt and quench of 2 cells with the learned potential PET-MAD, 64 runs (167 atoms): 2,079 to 9,464 s each on 4 vCPUs (AMD EPYC, Intel Xeon).", "r²SCAN relaxation in our DFT code, 127 runs (167 atoms): 166 to 764 s each on 16 vCPUs (AMD EPYC, Intel Xeon).", "HSE06 single point in our DFT code, 4 runs (167 atoms): 463 to 773 s each on 16 vCPUs (AMD EPYC)."]}